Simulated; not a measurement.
{"formula": "WO3", "space_group": "Pbcm", "property": "Seebeck coefficient against doping and temperature", "of": {"carriers": "electrons"}, "method": {"name": "Boltzmann equation at a constant relaxation time, on HSE06's bands with spin–orbit coupling, as our own script fitted them to its levels and r²SCAN's", "program": "The DFT code and BoltzTraP2 26.3.1"}, "notes": ["BoltzTraP2 interpolated the bands from 552 k-points that symmetry leaves distinct, and misses further points near the edges by about 1 meV.", "Each mass is that of one parabolic band with as many electrons and the same conductivity or Seebeck coefficient.", "While one sign of carrier conducts, the coefficient depends on how the relaxation time changes with energy, and not on its length. The second set of values has scattering in proportion to the density of states, which in doped crystals missed measurements by more, nearly always falling short, and sometimes had the wrong sign.", "The highest power factor is sought among the dopings of 10¹⁷ to 10²¹ per cm³ that give the coefficient the carriers' own sign, and leave the Fermi level within 0.5 eV of the gap.", "Doping only moves the Fermi level in the static crystal's bands, which is crude at 10²¹ per cm³. Phonon drag and polarons are left out, and whether the crystal can be so doped or so heated isn't calculated.", "The remaining notes are on the crystal's structure and ground state.", "A real form can lie above another if it is made at high pressure or temperature. DFT can also misrank two forms, as r²SCAN puts rutile above anatase, and hcp Co above bcc.", "The gap in r²SCAN is typically 20 to 30% too narrow, by our tests."], "caution": "Some of these results are doubtful; see the notes after them.", "values": {"net_doping_per_cm3": [1e+18, 1e+19, 1e+20, 1e+21], "seebeck_coefficient_microvolt_per_K": {"300 K": [-511, -316, -141, -21], "600 K": [-596, -398, -205, -45], "900 K": [-638, -440, -243, -72]}, "seebeck_coefficient_with_scattering_by_density_of_states_microvolt_per_K": {"300 K": [-443, -252, -108, -11], "600 K": [-555, -359, -179, -19], "900 K": [-606, -408, -217, -32]}, "seebeck_coefficient_by_axis_microvolt_per_K": {"a": {"300 K": [-448, -252, -76, -111], "600 K": [-547, -351, -178, -264], "900 K": [-750, -558, -398, -304]}, "b": {"300 K": [-511, -316, -141, -21], "600 K": [-596, -399, -205, -43], "900 K": [-637, -439, -243, -67]}, "c": {"300 K": [-512, -317, -142, -20], "600 K": [-596, -399, -205, -43], "900 K": [-637, -439, -242, -68]}}, "conductivity_over_relaxation_time_1e18_per_ohm_m_s": {"300 K": [0.065, 0.65, 6.5, 55], "600 K": [0.064, 0.63, 6.3, 54], "900 K": [0.061, 0.61, 6.1, 52]}, "conductivity_over_relaxation_time_by_axis_1e18_per_ohm_m_s": {"a": {"300 K": [0.0017, 0.016, 0.1, 0.68], "600 K": [0.001, 0.0098, 0.079, 1.6], "900 K": [0.001, 0.01, 0.1, 3.3]}, "b": {"300 K": [0.086, 0.86, 8.5, 73], "600 K": [0.084, 0.84, 8.3, 71], "900 K": [0.081, 0.81, 8.0, 68]}, "c": {"300 K": [0.11, 1.1, 11, 92], "600 K": [0.11, 1.1, 11, 89], "900 K": [0.1, 1.0, 10, 85]}}, "fermi_level_above_the_conduction_band_bottom_eV": {"300 K": [-0.08, -0.02, 0.06, 0.34], "600 K": [-0.23, -0.11, 0.03, 0.34], "900 K": [-0.39, -0.21, -0.02, 0.32]}, "conductivity_mass_in_electron_masses": {"300 K": [0.43, 0.43, 0.44, 0.51], "600 K": [0.44, 0.44, 0.45, 0.52], "900 K": [0.46, 0.46, 0.47, 0.54]}, "seebeck_mass_in_electron_masses": {"300 K": [1.1, 1.2, 1.2, 0.7], "600 K": [1.1, 1.1, 1.1, 0.76], "900 K": [1.0, 1.0, 0.99, 0.83]}, "highest_power_factor_over_relaxation_time_1e10_W_per_m_K2_s": {"300 K": 13, "600 K": 28, "900 K": 42}, "doping_at_that_power_factor_per_cm3": {"300 K": 1e+20, "600 K": 2e+20, "900 K": 3e+20}, "seebeck_coefficient_at_that_power_factor_microvolt_per_K": {"300 K": -139, "600 K": -162, "900 K": -167}, "gap_of_these_bands_eV": 2.72}, "structure": {"cell": {"a": 3.874, "b": 7.728, "c": 7.461}, "sites": [["W", "4d", 0.0495, 0.2182, 0.25], ["O", "4c", 0.9957, 0.25, 0], ["O", "4d", 0.005, 0.9905, 0.25], ["O", "4d", 0.4958, 0.7374, 0.25]], "relaxed_in": "r²SCAN", "starting_structure": "a calculated one from the Materials Project"}, "ground_state": {"method": "r²SCAN", "program": "dft", "energy_above_hull_meV_per_atom": 7, "magnetic_order": "none"}, "notes_on_the_results": {"notes": ["The bands are r²SCAN's, corrected by a fit to HSE06's own levels at 39 k-points. Near the edges the fit misses a point that is left out of it by about 1 meV, on average.", "The bands have a gap of 2.72 eV, against a gap of 1.83 eV in r²SCAN with spin–orbit coupling.", "Within 0.3 eV of their bottom, the conduction bands have minima at Γ (one valley).", "The values without an axis are for grains of all orientations side by side. It can conduct under 5% as well along a as it does at best, so the coefficient there is of little use.", "The remaining notes are on the crystal's structure and ground state.", "The crystal's relaxation began in space group P2_1/c with 16 atoms in the primitive cell, and ended within 0.03 Å of the higher symmetry of space group Pbcm.", "The crystal lies 7 meV per atom above another structure of this formula, a measured one (COD 2106293) in space group P-1."], "on_the_method": {"known_error": "In our only tests with gaps over 1 eV in r²SCAN, on three oxides and TiCoSb, whose gaps reach 2.2 eV, it fell short of all 14 measured coefficients, typically by a third."}}, "run_times": {"this_property": ["r²SCAN+SOC single point with band energies, 10 runs (16 atoms, 54 k-points): from 10 s (bands at 9 k-points) to 35 s (bands at 86 k-points) on 16 vCPUs (AMD EPYC), summing to 3.8 min.", "Gaussian-process model of a hybrid's correction to the bands, 3 runs: 3 s each on 4 vCPUs (AMD EPYC), summing to 9 s.", "HSE06+SOC single point with band energies, 2 runs (16 atoms, 20 k-points, light settings): 1.8 min (bands at 12 k-points) and 3.1 min (bands at 18 k-points) on 16 vCPUs (AMD EPYC).", "BoltzTraP2, band interpolation and Boltzmann transport (16 atoms, 15 bands, 552 irreducible k-points): 6 s on 4 vCPUs (AMD EPYC).", "BoltzTraP2, band interpolation and search for valleys (16 atoms, 15 bands, 552 irreducible k-points): 5 s on 4 vCPUs (AMD EPYC).", "Together these used 2.4 vCPU-hours."]}}